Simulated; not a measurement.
{"formula": "Rb2Cu(H2P2O7)2·2H2O", "space_group": "P-1", "property": "vacancy", "of": {"defect": "Rb vacancy", "charge": 0}, "method": {"name": "r²SCAN supercell, relaxed in a fixed cell", "program": "dft", "known_error": "In 25 pure metals the vacancy's energy was 0.3 eV from the measured one on average and up to 1.1 eV off, and five vacancies other than O's in compounds with a gap were 0.2 to 1.1 eV too low; no alloy or metallic compound was checked, and of magnetic compounds only two oxides, whose O vacancies were 0.3 and 0.9 eV too high."}, "notes": ["It is in a ferromagnetic supercell of 93 atoms that repeats every 10.2 Å.", "In the compound the chemical potential of Rb is at most its element's, and wherever it is lower, the vacancy costs less by as much.", "Only the neutral defect was calculated, though in a crystal with a gap a charged one may cost less.", "The remaining notes are on the crystal's structure and ground state.", "r²SCAN can choose the wrong magnetic order, or give one to a crystal that really has none."], "caution": "Some of these results are doubtful; see the notes after them.", "structure": {"cell": {"a": 6.887, "b": 7.458, "c": 7.827, "alpha": 83.72, "beta": 71.87, "gamma": 84.32}, "sites": [["Rb", "2i", 0.3906, 0.7738, 0.2205], ["Cu", "1a", 0, 0, 0], ["H", "2i", 0.1154, 0.3164, 0.7636], ["H", "2i", 0.132, 0.1864, 0.6157], ["H", "2i", 0.2477, 0.4557, 0.0287], ["H", "2i", 0.4457, 0.2298, 0.3952], ["P", "2i", 0.1734, 0.2302, 0.2334], ["P", "2i", 0.2472, 0.6885, 0.7577], ["O", "2i", 0.0552, 0.2133, 0.7385], ["O", "2i", 0.0659, 0.7284, 0.6657], ["O", "2i", 0.1969, 0.1136, 0.0815], ["O", "2i", 0.2312, 0.8286, 0.887], ["O", "2i", 0.2391, 0.4956, 0.8388], ["O", "2i", 0.2648, 0.4162, 0.1536], ["O", "2i", 0.264, 0.1497, 0.3781], ["O", "2i", 0.435, 0.7122, 0.5854]], "relaxed_in": "r²SCAN", "starting_structure": "a calculated one from the Materials Project"}, "values": {"formation_energy_with_its_atom_put_in_its_element_eV": 4.92, "the_same_with_no_atom_moved_eV": 5.0, "element_as": "bcc Rb (space group Im-3m)", "change_of_net_moment_muB": 1.0}, "ground_state": {"method": "r²SCAN", "program": "dft", "energy_above_hull_meV_per_atom": 5, "magnetic_order": "ferromagnetic", "kind_of_order_is_decided_in_this_method": false}, "notes_on_the_results": {"notes": ["In the unrelaxed cell, electrons or holes crowd the bands, for which our own rough estimate has taken 0.65 eV off. Without such corrections, relaxing gains 0.49 eV.", "Relaxing moves the nearest atoms: 10 O by between 0.02 Å inwards and 0.63 Å outwards; 5 H by between 0.15 Å inwards and 0.02 Å outwards. The only distance that shortens by 0.4 Å or more, to under 3.6 Å, is O–Rb, from 3.94 to 3.25 Å.", "The crystal's gap in r²SCAN is 1.47 eV, and the vacancy leaves 3.0 empty states in it, about 0.8 eV above the valence band, and 1.0 holes in the valence band or near it. Electrons or holes crowd the band of so small a cell, and an estimate of that, 0.24 eV, has been taken off the energy. Even so, the vacancy's energy can lie 0.5 eV from a lone one's.", "Many real oxides, nitrides and halides trap a hole on one or two anions beside a cation's vacancy, and a functional without exact exchange tends to spread it. So such a vacancy's empty levels may lie much deeper in the gap, and nothing here shows that it is a shallow acceptor.", "A learned potential (PET-OMat) gave DFT its first guess. It also pushed the atoms around this vacancy to look for other minima, and the lowest that it reached in that way led DFT to the same energy as another starting structure. From the undistorted crystal, DFT reached the same energy.", "The remaining notes are on the crystal's structure and ground state.", "The magnetic order is undecided, since the lowest states are too close to rank with confidence.", "Without a U, the gap in r²SCAN of a compound with moments on an open d shell can be several times too narrow."]}, "run_times": {"this_property": ["The learned potential PET-OMat, relaxations of a supercell with a vacancy (92 atoms, 1 defect position): 6.3 min on 16 vCPUs (AMD EPYC).", "r²SCAN relaxation in a fixed cell, 4 runs (6 k-points, spin-polarised): from 55 s (93 atoms, 7 steps) to 79 s (92 atoms, 9 steps) on 16 vCPUs (AMD EPYC), summing to 4.5 min.", "r²SCAN single point, 7 runs (spin-polarised): from 14 s (31 atoms, 18 k-points) to 93 s (92 atoms, 18 k-points) on 16 vCPUs (AMD EPYC), summing to 4.1 min.", "Together these used 4.0 vCPU-hours.", "Its runs, timed or not, include those on the perfect crystal, but not any shared ones behind its element's energy."]}}